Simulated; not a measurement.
{"formula": "TaO2", "space_group": "P2_1/c", "property": "relaxed structure and formation energy", "method": {"name": "r²SCAN", "program": "dft", "known_error": "On oxides and halides in our tests, it missed measured formation enthalpies by 0.07 eV per atom and volumes by 1% on average. Its competing phases and elements may have used any of our builds. Put on one zero, their energies agreed within 0.13 meV per atom in nine of ten, but about one magnetic run in fifty ended in another state."}, "notes": ["A learned potential took the relaxation's first steps, and DFT finished it. No distortion of lower symmetry was looked for, except any that an order of spins or orbitals brings, so the crystal may be unstable against one.", "The values with spin–orbit coupling rest on a further run, with no atom moved. All the others leave it out.", "The hull is built from a list of measured and predicted phases of these elements, in the same method. Most of those were relaxed by a learned potential and then loosely by DFT, which in a few left the potential's cell as it was.", "In our tests the cohesive energies of 22 transition metals missed by 0.4 eV per atom on average, and a compound carries its elements' errors in proportion.", "A label such as O1 counts that element's sites, in the structure's order.", "The formation energy is relative to bcc Ta and O₂ molecules."], "caution": "Some of these results are doubtful; see the notes after them.", "values": {"formation_energy_eV_per_atom": -2.851, "energy_above_hull_meV_per_atom": 40, "cohesive_energy_eV_per_atom": 7.4, "band_gap_eV": 0.28, "gap_is_direct": false, "least_direct_gap_eV": 0.7, "density_g_per_cm3": 10.11, "volume_Å3_per_atom": 11.66, "magnetic_order": "none", "formation_energy_with_spin_orbit_eV_per_atom": -2.846, "band_gap_with_spin_orbit_eV": 0.26, "least_direct_gap_with_spin_orbit_eV": 0.67, "dimensions_of_bonding": 3, "is_polar": false, "nearest_neighbours_Å": {"Ta–O": 1.95}, "neighbours": {"Ta": "6 O at 1.95 to 2.15 Å and 1 Ta at 2.69 Å [TaO₆ octahedron, uneven bonds, angles 80 to 98°]", "O1": "3 Ta (1 at 2.01, 1 at 2.02 and 1 at 2.09 Å)", "O2": "3 Ta (1 at 1.95, 1 at 2.13 and 1 at 2.15 Å)"}, "lowest_mixture_of_other_formulas": [{"formula": "Ta2O5", "space_group": "C2/c", "share_of_atoms": 0.7, "formation_energy_eV_per_atom": -3.09, "structure_is_by_analogy": true}, {"formula": "Ta4O5", "space_group": "P4_2/nmc", "share_of_atoms": 0.3, "formation_energy_eV_per_atom": -2.428, "structure_is_by_analogy": true}], "energy_above_that_mixture_meV_per_atom": 40}, "measured": ["Measured on TaO2 (P42/mnm): band gap 0.3 eV (film, spectroscopic ellipsometry).", "Measured on TaO2 (tetragonal, rutile-related): density 10.4 g/cm³.", "Measured on TaO2 (phase not stated): density 10 g/cm³ (tetragonal).", "Measured on TaO2 (I41/a): volume 11.31 Å³/atom (diffraction)."], "structure": {"cell": {"a": 5.687, "b": 4.851, "c": 5.69, "beta": 116.92}, "sites": [["Ta", "4e", 0.2314, 0.0211, 0.2188], ["O", "4e", 0.126, 0.7295, 0.4047], ["O", "4e", 0.4053, 0.1982, 0.6078]], "relaxed_in": "r²SCAN", "before_relaxation": {"source": "a calculated one from the Open Quantum Materials Database", "space_group": "P2_1/c", "cell": {"a": 5.665, "b": 4.858, "c": 5.652, "beta": 116.15}, "sites": [["Ta", "4e", 0.2305, 0.0233, 0.2233], ["O", "4e", 0.134, 0.724, 0.4095], ["O", "4e", 0.4047, 0.1896, 0.6152]]}}, "notes_on_the_results": {"notes": ["With a gap as narrow as this crystal's, r²SCAN can put the wrong valley lowest, as it does in Ge.", "Through its 6 O, Ta shares edges with 2 Ta, and corners with 8 Ta (Ta–O–Ta 123 to 148°).", "Another structure of this formula, in space group I4_1/a, lies 1 meV per atom below the crystal, which counts as a tie, and has nearly the same volume.", "The relaxed crystal is itself among the listed phases, one built by analogy with a form of VO₂.", "No lower state came from starting with parallel or opposed spins.", "The band gap is indirect, from the zone-boundary point k = (0.5, 0, 0) to Γ. The least direct gap lies at Γ. Here k is in the reciprocal axes of the conventional cell.", "In r²SCAN, a gap as narrow as this crystal's is often half the real one, or less."]}, "run_times": {"relaxation_and_ground_state": ["The learned potential PET-MAD, first guess at the structure, which DFT may not use (12 atoms): 24 s on 4 vCPUs (AMD EPYC).", "r²SCAN single point, 6 runs (12 atoms): from 7 s (96 k-points, light settings) to 17 s (256 k-points) on 4 vCPUs (AMD EPYC), summing to 74 s.", "r²SCAN relaxation (12 atoms, 120 k-points, 9 steps): 13 s on 16 vCPUs (AMD EPYC).", "r²SCAN single point with band energies (12 atoms, 160 k-points, bands at 266 k-points): 12 s on 16 vCPUs (AMD EPYC).", "r²SCAN single point with band energies, 2 runs (12 atoms, 160 k-points): 13 s (bands at 32 k-points) and 13 s (bands at 17 k-points) on 4 vCPUs (AMD EPYC).", "r²SCAN+SOC single point with band energies (12 atoms, 96 k-points, bands at 13 k-points): 9 s on 16 vCPUs (AMD EPYC).", "Together these used 17 vCPU-minutes."]}}